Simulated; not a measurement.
{"formula": "MgZr5Sb3", "space_group": "P6_3/mcm", "property": "Mössbauer parameters", "of": {"nucleus": "121Sb"}, "method": {"name": "r²SCAN", "program": "dft", "known_error": "In our tests its isomer shifts missed 16 measured ones by 0.5 mm/s on average, and its quadrupole couplings missed 83 measured ones of various elements, three of them Sb's, by 10% in the median."}, "notes": ["The parameters are for atoms at rest. Velocities are for the γ ray of 37.13 keV. The coupling is eQVzz, for the ground level's tabulated quadrupole moment Q of −543 mb (Stone, IAEA, INDC(NDS)-0833, 2021).", "The isomer shift is against InSb, from the density at the nucleus by a straight line that is fitted to the measured shifts of 16 sites. In our tests that line put InSb itself at +0.47 mm/s, and not at zero. How well it ranks similar crystals hasn't been tested.", "Spin–orbit coupling is left out, which can move the gradients at and beside Sb. In our tests it moved some heavy elements' by next to nothing, and Bi's in Bi₂Se₃ by over half."], "structure": {"cell": {"a": 8.71, "c": 5.912}, "sites": [["Mg", "2b", 0, 0, 0], ["Zr", "4d", "1/3", "2/3", 0], ["Zr", "6g", 0.2836, 0, 0.25], ["Sb", "6g", 0.6227, 0, 0.25]], "relaxed_in": "r²SCAN", "starting_structure": "a guess, made by putting other elements into another crystal's structure, and relaxing or resizing it with learned potentials"}, "values": {"sites": {"Sb": {"isomer_shift_mm_per_s": 2.07, "quadrupole_coupling_mm_per_s": 1.45, "Vzz_1e21_V_per_m2": -3.31, "asymmetry": 0.47, "Vzz_axis": "at right angles to c"}}}, "ground_state": {"method": "r²SCAN", "program": "dft", "energy_above_hull_meV_per_atom": 63, "magnetic_order": "none"}, "notes_on_the_results": {"notes": ["By Löwdin's projections, Sb's valence shell holds 1.49 s and 3.70 p electrons, of which the p orbital along the axis of Vzz holds 1.25 electrons, and the two across it 1.23 each on average. These counts move charge from anions to cations, so they compare only between sites with like neighbours, and to about 0.03 electron. In our tests an imbalance of under 0.2 electron followed the gradient poorly. In a few test crystals an s electron was worth about −19 mm/s of shift, and a p electron +1."]}, "run_times": {"this_property": ["r²SCAN single point with electric field gradients, 2 runs (18 atoms): 13 s (324 k-points) and 17 s (704 k-points) on 16 vCPUs (Intel Xeon).", "r²SCAN single point (18 atoms, 324 k-points): 23 s on 16 vCPUs (Intel Xeon).", "Together these used 14 vCPU-minutes."]}}